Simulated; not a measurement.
{"formula": "Rb3SbS3", "space_group": "P2_13", "property": "orbital make-up of the electronic states", "method": {"name": "r²SCAN+rVV10, with Löwdin's projections of the states", "program": "our DFT code", "known_error": "In our tests on 61 crystals, our DFT code and VASP agreed within 0.05 eV on a centre and 1 point on a share nine times in ten, but another choice of orbitals often changes a share by 10 to 60% of itself, and typically moves a centre by 0.1 eV, or by 0.3 for an early metal's d and 0.7 for a metal's p."}, "notes": ["Our DFT code projects the states on free atoms' orbitals, made orthogonal by Löwdin's method, and our own script averages over energy, so counts and shares are approximate.", "A shell's centre is the mean energy of the middle 80% of its filled states, over all its element's atoms, and its marks are the means around their 10% and 90% points. Its count includes its share of the bonds, so a formally empty shell has one too.", "Energies are from the valence-band top, and states are counted down to −17 eV. A shell may have gaps between its marks, so its centre is a mean and needn't be a level. Weight in a distant band can pull a mark far out, and the centre too.", "The shares of the highest filled and the lowest empty state are means over any states that are degenerate with them. Those within 0.3 eV can differ, since a flatter band nearby can outweigh that state.", "The rest of the states lies in shells that aren't named, such as most elements' outer s, or in no orbital, as between the atoms. Most metals' empty p shells aren't projected on, so their neighbours' counts and shares take in part of that weight.", "These states are calculated without spin–orbit coupling, which would split Rb 4p and Sb 5p.", "The remaining notes are on the crystal's structure and ground state.", "The gap in r²SCAN+rVV10 is typically 20 to 30% too narrow, by our tests."], "structure": {"cell": {"a": 9.769}, "sites": [["Rb", "4a", 0.0601, 0.0601, 0.0601], ["Rb", "4a", 0.5656, 0.5656, 0.5656], ["Rb", "4a", 0.8216, 0.8216, 0.8216], ["Sb", "4a", 0.2789, 0.2789, 0.2789], ["S", "12b", 0.0406, 0.2553, 0.3483]], "relaxed_in": "r²SCAN+rVV10", "starting_structure": "a calculated one from the Materials Project"}, "values": {"filled_shells": {"Rb 4p": {"electrons_per_atom": 6.0, "centre_eV": -10.23, "lower_mark_eV": -10.8, "upper_mark_eV": -9.8}, "Sb 5s": {"electrons_per_atom": 1.7, "centre_eV": -8.25, "lower_mark_eV": -12.7, "upper_mark_eV": -2.4}, "Sb 5p": {"electrons_per_atom": 2.7, "centre_eV": null, "lower_mark_eV": null, "upper_mark_eV": -0.9}, "S 3p": {"electrons_per_atom": 5.0, "centre_eV": -1.22, "lower_mark_eV": -3.5, "upper_mark_eV": -0.3}}, "shares_within_0.3_eV_of_the_valence_band_top_percent": {"S 3p": 73, "Sb 5p": 13, "Sb 5s": 8, "the rest": 5}, "shares_within_0.3_eV_of_the_conduction_band_bottom_percent": {"Sb 5p": 35, "S 3p": 27, "Sb 5s": 6, "the rest": 32}, "shares_of_the_highest_filled_state_percent": {"S 3p": 73, "Sb 5p": 15, "Sb 5s": 8, "the rest": 5}, "shares_of_the_lowest_empty_state_percent": {"Sb 5p": 34, "S 3p": 23, "Sb 5s": 4, "the rest": 39}}, "ground_state": {"method": "r²SCAN+rVV10", "program": "our DFT code", "energy_above_hull_meV_per_atom": 0, "magnetic_order": "none"}, "notes_on_the_results": {"notes": ["Part of Sb 5p lies far down, among the s bands, which pull its lower mark down to −11.2 eV, and can pull its centre too, which comes out at −3.41 eV, so neither is given as a value.", "The highest energy at which Rb 4p holds most of the states is −9.77 eV, and the next band begins 2.50 eV above that."]}, "run_times": {"this_property": ["Our DFT code, r²SCAN+rVV10 single point with density of states (28 atoms, 3×3×3 k-mesh, 6×6×6 k-mesh for the density of states): 88 s on 16 vCPUs (AMD EPYC)."]}}